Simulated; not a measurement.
{"title": "A matched pair for the selective deposition of HfO₂: HfCl₄, with HBpin as the inhibitor, on Cu(111) and on HfO₂", "precursor": "HfCl₄ [hafnium tetrachloride]", "inhibitor": "HBpin [pinacolborane]", "series": ["Selective deposition: HfCl₄ [hafnium tetrachloride], after each inhibitor, on two surfaces. The first is bare Cu(111), and the second is amorphous HfO₂ with 6.7 OH per nm²"], "method": "Plane-wave PAW DFT, on periodic slabs. Learned potentials quenched any glass and proposed the poses and paths, and r²SCAN+rVV10 refined the lowest, so it gives the structures, bond lengths and charges. The other functionals' energies are single points on those structures, with hybrids only where the slab has a gap. A lower pose or path may exist, and only a few sorts of first reaction were searched. On a layer those were up to three sorts at what is left of the surface, and one attack on the inhibitor.", "known_errors": "Such calculations failed our test of whether they predict a measured selectivity. A kinetic rule, which we fixed beforehand, turned their energies into a call of growth on one surface, on the other, or with no selectivity. It was right for 22 of 50 published cases (44%), where always saying “no selectivity” is right for 25. Of the 25 selective cases it got 6 and had 3 backwards, and it called 9 of the other 25 selective. Where all the functionals agreed it was right for 19 of 38. On 24 further cases it got 11, as does that same guess. This tests the slabs, the energies and that rule together, and says nothing of any one energy's accuracy. The simpler comparisons of rates that are given here weren't tested themselves, and neither they nor the methods' agreement should be read as a forecast of whether or where a film grows. Each surface is one small, ideal patch, which is taken to stay as it is. A rate is that of the most reactive site that was found, however scarce, so a face with few such sites can seem as reactive as one with many. Steps, grain boundaries, dirt, later reactions, the precursor's decomposition in the gas and the growth of nuclei are left out, so a ratio of first steps' rates isn't a film's selectivity. This method's transition states missed our check against measurements: r²SCAN+rVV10 put 18 of 19, mostly of small molecules on silicon and metals, lower against the gas than experiments do, and was off by 0.38 eV on average (76% of their mean size, or 3.7 decades in a rate at 250 °C), and rev-vdW-DF2 by 0.30 eV (59%). A second check judged r²SCAN+rVV10's mean errors by pass marks that we fixed beforehand. Its measurements are mostly of small molecules, and its desorptions mostly of weakly bound ones, near 200 K. The 55 free-energy barriers to desorption from metals were 22% off, mostly too high, which passes, but is no better than guessing one value for all (rev-vdW-DF2 was 30% off, mostly too low, and misses). Without Au and Ag r²SCAN+rVV10's error is 32%, which would miss. The 31 on bare oxides and graphite were 18% off, which passes (rev-vdW-DF2 was 29% off, and misses). The 20 prefactors of desorption were 1.5 decades off, mostly too high, which only just passes, but is no better than guessing one value for all. The 16 free-energy barriers to a first reaction on metals were 26% off, mostly too low, which misses (rev-vdW-DF2 was 26% off, mostly too low, and misses). The 14 free-energy barriers to a layer's decomposition on metals were 51% off, mostly too high, which misses, and is no better than guessing one value for all (rev-vdW-DF2 was 50% off, and misses). The worst was four times too high, in a perfect layer that left its fragments no free site, and 3 more layers gave no value. The 10 chances that a precursor reacts at a collision were 4.2 decades off, too high in 8, which misses, and is no better than guessing one value for all (rev-vdW-DF2 was 4.0 decades off, too high in 8, and misses). About half of those references are our estimates from the dose that saturates a face, whereas the calculation is for its best site. The 12 chances that H₂ or CH₄ reacts at a collision with a metal were 1.6 decades off, too high in 12, which passes (rev-vdW-DF2 was 1.0 decades off, too high in 10, and passes). The 43 full layers' densities were 27% off, which misses. On metals the outcome was right for 42 of 43 molecules that react on heating, and 18 of 27 that leave whole, which misses. Another 5 of its slowest cases hadn't ended. No rate was checked for a precursor of Mo, Ru or Hf, on a native oxide, or for any precursor on a layer.", "definitions": "Energies are electronic ones, in eV, with no zero-point term. A binding energy, a top and a reaction energy count from the surface and the molecule apart, and are negative where they lie lower. A reaction's top is its highest saddle, or what stands in for one, and its products may lie higher still. Its barrier is that top above the whole molecule's bound state, as it's given. No barrier was searched between that state and the gas or a path's start, so the desorption barrier is taken as the binding's size. A reaction's values are those of the site where its path was followed, and its product may lie lower at another. A table of the fastest reaction's rates takes each method's own fastest at each temperature. But on a layer each reaction's way in from the gas was followed too, and gives the top where it's the harder step. A layer's loss counts from the intact layer, with any co-reactant apart. It's that of one of the better-held molecules, so a weaker one may go sooner, and the last ones later. A method that has no value for it is given r²SCAN+rVV10's in the fates. Those and the uptakes are a freshly dosed layer's, before any co-reactant. A star marks what is bound to the surface, and ·H a molecule or ligand that has taken up a hydrogen.", "rates": {"about": "Rates are by transition-state theory, from each named method's energies on r²SCAN+rVV10's structures, with a value for each temperature. The spread is the range of the methods' logarithms. rev-vdW-DF2 and optB88-vdW are close kin, so their agreement shows little. Gases are ideal, with their translation, rigid rotation, symmetry number and spin. Calculated vibrations are r²SCAN+rVV10's harmonic ones, of the whole molecule and of the surface's light atoms that it engages. A small imaginary one counts as real, and any under 50 cm⁻¹ is raised to that. Vibrations from the clean face are r²SCAN+rVV10's harmonic ones for the same sort of state without the inhibitor, so they leave out any entropy that crowding takes. Estimated vibrations come from a rule of ours, which turns a gas's rigid motions into soft vibrations and is fitted to calculated ones, so their prefactors are only typical ones. On 919 calculated states, most of them outside that fit, it misses the free energy's thermal part by 12% on average (about 13-fold in a rate at 280 °C), and by far more with bulky ligands, so it's shifted to match a like calculated state where there is one. Every site is taken to cover 0.2 nm², to match the calculated one, to ignore its neighbours and to trap each molecule that strikes it while it's empty. Desorption follows from that by detailed balance. “At once” marks a constant over kT/h, about 10¹³ s⁻¹, where this theory fails and no spread is given. A reaction's rate is how fast an unreacted site is converted for good, if that were its only reaction. A product can fall back until its by-product leaves, or until a further step uses it up, which is assumed to take a second. Only the time that a site spends unreacted is counted, unless a reaction's note says otherwise, so a rate can exceed that step's. A layer's group that leaves as a molecule counts as lost only once it's in the gas. An H atom that splits off an arriving molecule on a metal is assumed not to return. The rate includes the wait for a molecule, so it can't exceed the collisions, and methods that all reach that limit may still differ on the barrier. Tunnelling, other conformers and a weakly bound molecule's free gliding are left out, so the spread isn't the whole error. These are single steps on an ideal face, and not rates of growth.", "celsius": [150, 250, 350], "pressures_Pa": {"precursor": 10, "inhibitor": 100}}, "surfaces": {"Cu(111)": {"is": "bare Cu(111)", "work_function_eV": {"r²SCAN+rVV10": 4.93}}, "HfO₂": {"is": "amorphous HfO₂ with 6.7 OH per nm²", "note": "This is one patch of 1.2 nm² of one glass, whose sites differ from each other and from other patches'.", "slab's_band_edges_from_the_vacuum_eV": {"r²SCAN+rVV10": {"highest_filled": -5.69, "lowest_empty": -1.4}, "HSE06-D3(BJ)": {"highest_filled": -6.39, "lowest_empty": -1.07}}}}, "precursor_on_the_clean_surfaces": {"Cu(111)": {"cell": "0.88 nm², 64 atoms before the gas, 4×4 k-points and 510 eV", "whole_molecule": {"held_by": "4 bonds between its Hf and the face's Cu and 3 bonds between its Cl and the face's Cu", "shortest_distances_Å": {"its Hf to the face's Cu": 2.51, "its Cl to the face's Cu": 2.43}, "its_most_stretched_bond": "Hf–Cl, by 8%", "bader_charge_of_the_bound_molecule_e": -0.3, "binding_energy_eV": {"r²SCAN+rVV10": -1.24, "rev-vdW-DF2": -0.72, "optB88-vdW": -0.78, "spread": "0.52 eV (42%)"}, "vibrations": "calculated", "desorption": {"log10_prefactor_per_second_at_250_C": 16.5, "log10_rate_constant_per_second": {"r²SCAN+rVV10": [3.0, 5.6, 7.4], "rev-vdW-DF2": [9.2, 10.6, 11.6], "optB88-vdW": [8.5, 10.1, 11.1], "spread": [6.2, 5.0, 4.2]}}}, "fastest_reaction_by_r²SCAN+rVV10_at_250_C": {"equation": "HfCl₄ → HfCl₃* + Cl*", "doubts": ["Some of these results are doubtful; see the notes after them."], "sort": "scission of its Hf–Cl bond", "lengths_at_its_top_Å": {"Hf–Cl, parting": 2.95}, "bader_charge_of_the_gas's_atoms_at_its_end_e": -0.21, "reaction_energy_eV": {"r²SCAN+rVV10": -1.19, "rev-vdW-DF2": -0.71, "optB88-vdW": -0.77, "spread": "0.48 eV (40%)"}, "vibrations": "calculated", "log10_prefactor_per_second_at_250_C": 12.8, "notes_on_the_results": {"doubts": ["By r²SCAN+rVV10 at 250 °C its product mostly falls back, so its rate rests on the assumed further step, and would be higher if that is quicker, as when its parts move apart on the metal or one of them desorbs."]}}}, "HfO₂": {"whole_molecule": {"held_by": "2 bonds between its Hf and the face's O, 1 bond between its Cl and the face's Hf and 2 hydrogen bonds between its Cl and the face's H", "shortest_distances_Å": {"its Hf to the face's O": 2.13, "its Cl to the face's Hf": 2.75, "its Cl to the face's H": 2.24}, "its_most_stretched_bond": "Hf–Cl, by 9%", "bader_charge_of_the_bound_molecule_e": -0.12, "binding_energy_eV": {"r²SCAN+rVV10": -2.85, "rev-vdW-DF2": -2.36, "optB88-vdW": -2.59, "HSE06-D3(BJ)": -3.03, "ωB97M-V": -3.01, "spread": "0.67 eV (24%)"}, "vibrations": "calculated", "desorption": {"log10_prefactor_per_second_at_250_C": 17.6, "log10_rate_constant_per_second": {"r²SCAN+rVV10": [-15.0, -8.7, -4.5], "rev-vdW-DF2": [-9.2, -4.1, -0.6], "optB88-vdW": [-11.9, -6.3, -2.5], "HSE06-D3(BJ)": [-17.2, -10.5, -6.0], "ωB97M-V": [-16.9, -10.3, -5.9], "spread": [8.0, 6.4, 5.4]}}}, "fastest_reaction_by_r²SCAN+rVV10_at_250_C": {"equation": "O–H* + HfCl₄ → O–HfCl₃* + HCl", "sort": "exchange of its Cl with the face's O–H", "lengths_at_its_top_Å": {"O–H, parting": 1.39, "H–Cl, forming": 1.43, "Hf–O, forming": 1.88}, "reaction_energy_with_the_by_product_in_the_gas_eV": {"r²SCAN+rVV10": -1.53, "rev-vdW-DF2": -1.23, "optB88-vdW": -1.38, "HSE06-D3(BJ)": -1.68, "ωB97M-V": -1.65, "spread": "0.45 eV (29%)"}, "desorption_barrier_of_the_by_product_eV": {"r²SCAN+rVV10": 0.39, "rev-vdW-DF2": 0.37, "optB88-vdW": 0.41, "HSE06-D3(BJ)": 0.42, "ωB97M-V": 0.34, "spread": "0.08 eV (21%)"}, "vibrations": "calculated", "log10_prefactor_per_second_at_250_C": 12.5}, "other_reactions": [{"equation": "HfCl₄ → HfCl₃* + Cl*", "r²SCAN+rVV10": {"reaction_energy_eV": -2.65}, "notes_on_the_results": {"doubts": ["At 250 °C its product mostly falls back."]}}]}}, "inhibitor_on_the_clean_surfaces": {"Cu(111)": {"cell": "0.88 nm², 64 atoms before the gas, 4×4 k-points and 540 eV", "whole_molecule": {"held_by": "no bond or hydrogen bond, going by distances", "shortest_distances_Å": {"its O to the face's Cu": 2.27}, "bader_charge_of_the_bound_molecule_e": -0.03, "binding_energy_eV": {"r²SCAN+rVV10": -0.73, "rev-vdW-DF2": -0.47, "optB88-vdW": -0.61, "spread": "0.26 eV (36%)"}, "vibrations": "calculated", "desorption": {"log10_prefactor_per_second_at_250_C": 16.5, "log10_rate_constant_per_second": {"r²SCAN+rVV10": [8.8, 10.3, 11.3], "rev-vdW-DF2": [11.9, 12.8, "at once"], "optB88-vdW": [10.2, 11.4, 12.2], "spread": [3.1, 2.5, null]}}}, "fastest_reaction_by_r²SCAN+rVV10_at_250_C": {"equation": "HBpin → B(pin)* + H*", "doubts": ["Some of these results are doubtful; see the notes after them."], "sort": "scission of its B–H bond", "lengths_at_its_top_Å": {"B–H, parting": 1.7}, "bader_charge_of_the_gas's_atoms_at_its_end_e": -0.42, "reaction_energy_eV": {"r²SCAN+rVV10": -0.8, "rev-vdW-DF2": -0.39, "optB88-vdW": -0.42, "spread": "0.41 eV (51%)"}, "vibrations": "calculated", "log10_prefactor_per_second_at_250_C": 13.0, "notes_on_the_results": {"doubts": ["By r²SCAN+rVV10 at 250 °C its H could return within a second, so its rate holds only if that H is carried off."]}}, "other_reactions": [{"equation": "HBpin → C₆H₁₂BO₂* + H*, by C–H scission", "r²SCAN+rVV10": {"reaction_energy_eV": -0.07}}]}, "HfO₂": {"doubts": ["Some of these results are doubtful; see the notes after them."], "whole_molecule": {"held_by": "1 bond between its B and the face's O, 1 bond between its O and the face's Hf and 1 hydrogen bond between its O and the face's H", "shortest_distances_Å": {"its B to the face's O": 1.43, "its O to the face's Hf": 2.28, "its O to the face's H": 1.69}, "its_most_stretched_bond": "B–O, by 11%", "bader_charge_of_the_bound_molecule_e": 0.04, "binding_energy_eV": {"r²SCAN+rVV10": -1.58, "rev-vdW-DF2": -1.28, "optB88-vdW": -1.46, "HSE06-D3(BJ)": -1.7, "ωB97M-V": -1.58, "spread": "0.42 eV (27%)"}, "vibrations": "calculated", "desorption": {"log10_prefactor_per_second_at_250_C": 18.9, "log10_rate_constant_per_second": {"r²SCAN+rVV10": [0.9, 4.3, 6.7], "rev-vdW-DF2": [4.5, 7.3, 9.1], "optB88-vdW": [2.3, 5.5, 7.7], "HSE06-D3(BJ)": [-0.5, 3.2, 5.7], "ωB97M-V": [0.9, 4.3, 6.7], "spread": [5.0, 4.1, 3.4]}}}, "fastest_reaction_by_r²SCAN+rVV10_at_250_C": {"equation": "O–H* + HBpin → O–B(pin)* + H₂", "sort": "exchange of its H with the face's O–H", "lengths_at_its_top_Å": {"O–H, parting": 1.38, "B–H, parting": 1.55, "H–H, forming": 0.9, "B–O, forming": 3.31}, "desorption_barrier_of_the_by_product_eV": {"r²SCAN+rVV10": 0.08, "rev-vdW-DF2": 0.07, "optB88-vdW": 0.09, "HSE06-D3(BJ)": 0.1, "ωB97M-V": 0.09, "spread": "0.03 eV"}, "vibrations": "calculated", "log10_prefactor_per_second_at_250_C": 13.2}, "other_reactions": [{"equation": "HBpin → B(pin)* + H*", "doubts": ["Some of these results are doubtful; see the notes after them."], "r²SCAN+rVV10": {"reaction_energy_eV": -0.28}, "notes_on_the_results": {"doubts": ["At 250 °C its product mostly falls back.", "Its product is only a shoulder just past the saddle, and no settled form of it was found."]}}], "notes_on_the_results": {"doubts": ["One of the face's protons moved to, or well towards, another atom under the bound molecule. The binding includes that, and no barrier to it was searched for."]}}}, "inhibitor_layers": {"Cu(111)": {"form": "a layer of BC₆H₁₂O₂ from HBpin, held by B–Cu and O–Cu bonds (HBpin → BC₆H₁₂O₂* + ½ H₂)", "molecules_in_the_cell": 4, "molecules_per_nm2": 2.7, "height_Å": 5.9, "bonds_to_the_face": {"B–Cu": {"for_each_molecule": 2.5, "mean_Å": 2.24}, "O–Cu": {"for_each_molecule": 0.2, "mean_Å": 2.2}}, "share_of_the_face_hidden_from_above": 0.96, "widest_opening_from_above_Å": 1.1, "widest_opening_with_one_missing_Å": 4.0, "energy_of_adding_the_first_eV": {"r²SCAN+rVV10": -0.49, "rev-vdW-DF2": -0.21, "optB88-vdW": -0.27, "spread": "0.28 eV (57%)"}}, "HfO₂": {"form": "a layer of BC₆H₁₂O₂ from HBpin, held by B–O bonds, in place of some of the face's H (HBpin + H* → BC₆H₁₂O₂* + H₂)", "molecules_in_the_cell": 4, "molecules_per_nm2": 3.3, "height_Å": 4.9, "bonds_to_the_face": {"B–O": {"for_each_molecule": 1.0, "mean_Å": 1.34}}, "hydrogen_bonds": {"the face's O–H to its O": {"for_each_molecule": 0.8, "mean_Å": 1.78}}, "share_of_the_face_hidden_from_above": 1.0, "widest_opening_from_above_Å": 0.3, "widest_opening_with_one_missing_Å": 3.5, "face's_protons_left_in_the_cell": {"O–H": 4}, "energy_of_adding_the_first_eV": {"r²SCAN+rVV10": -1.88, "rev-vdW-DF2": -1.65, "optB88-vdW": -1.89, "HSE06-D3(BJ)": -1.87, "ωB97M-V": -1.9, "spread": "0.25 eV (13%)"}, "loss_by_heat": {"equation": "C₆H₁₂BO₃* + H* → C₆H₁₃BO₃", "doubts": ["Some of these results are doubtful; see the notes after them."], "note": "In r²SCAN+rVV10 its top is crossed far faster than this, and the rate is set by the escape of what leaves.", "reaction_energy_with_the_by_product_adsorbed_eV": {"r²SCAN+rVV10": 0.7, "rev-vdW-DF2": 0.75, "optB88-vdW": 0.73, "HSE06-D3(BJ)": 0.81, "ωB97M-V": 0.74, "spread": "0.11 eV (16%)"}, "reaction_energy_with_the_by_product_in_the_gas_eV": {"r²SCAN+rVV10": 2.22, "rev-vdW-DF2": 1.97, "optB88-vdW": 2.34, "HSE06-D3(BJ)": 2.16, "ωB97M-V": 2.4, "spread": "0.43 eV (19%)"}, "vibrations": "calculated", "log10_rate_per_molecule_per_second": {"r²SCAN+rVV10": [-7.2, -2.3, 0.9], "rev-vdW-DF2": [-4.3, 0.0, 2.9], "optB88-vdW": [-8.7, -3.5, -0.1], "HSE06-D3(BJ)": [-6.5, -1.7, 1.4], "ωB97M-V": [-9.4, -4.1, -0.5], "spread": [5.1, 4.1, 3.4]}, "notes_on_the_results": {"doubts": ["The layer is crowded, in that its weakest molecule gains 0.8 eV less than a lone one in r²SCAN+rVV10. Any one molecule's loss can relieve that, so a fast loss may only thin the layer."]}}}}, "precursor_on_a_full_layer": {"Cu(111)": {"cell": "1.48 nm², with 192 atoms in the slab and its layer, 2×2 k-points and a cutoff of 540 eV", "not_searched": ["The products of scission of its Hf–Cl bond didn't keep their bonds as DFT relaxed them."], "whole_molecule": {"held_by": "no bond or hydrogen bond, going by distances", "shortest_distances_Å": {"its Hf to an inhibitor's H": 3.26}, "height_of_its_Hf_above_the_undisturbed_layer's_highest_heavy_atom_Å": 3.2, "bader_charge_of_the_bound_molecule_e": -0.03, "binding_energy_eV": {"r²SCAN+rVV10": -0.35, "rev-vdW-DF2": -0.3, "optB88-vdW": -0.46, "spread": "0.16 eV (46%)"}, "vibrations": "estimated", "desorption": {"log10_rate_constant_per_second": {"r²SCAN+rVV10": ["at once", "at once", "at once"], "rev-vdW-DF2": ["at once", "at once", "at once"], "optB88-vdW": [12.4, "at once", "at once"]}}}}, "HfO₂": {"note": "These take the layer as given, though r²SCAN+rVV10 doesn't show it to stay at 350 °C.", "whole_molecule": {"held_by": "no bond or hydrogen bond, going by distances", "shortest_distances_Å": {"its Hf to an inhibitor's H": 3.28}, "bader_charge_of_the_bound_molecule_e": 0.0, "binding_energy_eV": {"r²SCAN+rVV10": -0.44, "rev-vdW-DF2": -0.39, "optB88-vdW": -0.59, "HSE06-D3(BJ)": -0.52, "ωB97M-V": -0.5, "spread": "0.20 eV (45%)"}, "vibrations": "estimated", "desorption": {"log10_rate_constant_per_second": {"r²SCAN+rVV10": [12.6, "at once", "at once"], "rev-vdW-DF2": ["at once", "at once", "at once"], "optB88-vdW": [10.8, 11.9, 12.6], "HSE06-D3(BJ)": [11.6, 12.6, "at once"], "ωB97M-V": [12.8, "at once"]}}}, "fastest_reaction_by_r²SCAN+rVV10_at_250_C": {"equation": "O–[C₆H₁₂BO₂]* + HfCl₄ → O–HfCl₃* + [C₆H₁₂BO₂]Cl, where the inhibitor's group is in square brackets", "doubts": ["Some of these results are doubtful; see the notes after them."], "sort": "an attack across the B–O bond that anchors the inhibitor", "lengths_at_its_top_Å": {"B–O, parting": 2.52, "B–Cl, forming": 1.83, "Hf–O, forming": 2.04}, "reaction_energy_with_the_by_product_in_the_gas_eV": {"r²SCAN+rVV10": 0.01, "rev-vdW-DF2": -0.03, "HSE06-D3(BJ)": -0.11, "ωB97M-V": 0.15}, "desorption_barrier_of_the_by_product_eV": "The products lie under 0.1 eV higher apart than where the path ended, which may be a strained state.", "vibrations": "estimated", "log10_prefactor_per_second_at_250_C": 11.4, "notes_on_the_results": {"doubts": ["Its saddle wasn't followed down to the reactants and the products.", "The search drew one of the face's own O atoms 2.4 Å up, and the energies include that. No barrier to that was calculated.", "The search drew one of the face's own O atoms 2.8 Å up in the products, and the energies include that. No barrier to that was calculated.", "Other bonds changed too, or an inhibitor was pushed up, and the energies include that."]}}}}, "precursor_on_a_layer_with_one_molecule_missing": {"Cu(111)": {"cell": "1.48 nm², with 171 atoms in the slab and its layer, 2×2 k-points and a cutoff of 540 eV", "doubts": ["Some of these results are doubtful; see the notes after them."], "not_searched": ["No further reaction was searched, since in the learned potential the precursor reacts freely with the face itself."], "whole_molecule": {"held_by": "bonding of its Hf to the face's Cu and bonding of its Cl to the face's Cu", "shortest_distances_Å": {"its Hf to the face's Cu": 2.6, "its Cl to the face's Cu": 2.43}, "height_of_its_Hf_above_the_undisturbed_layer's_highest_heavy_atom_Å": -2.8, "bader_charge_of_the_bound_molecule_e": -0.35, "binding_energy_eV": {"r²SCAN+rVV10": -1.62, "rev-vdW-DF2": -1.1, "optB88-vdW": -1.31, "spread": "0.52 eV (32%)"}, "vibrations": "estimated", "desorption": {"log10_prefactor_per_second_at_250_C": 16.8, "log10_rate_constant_per_second": {"r²SCAN+rVV10": [-1.8, 1.8, 4.2], "rev-vdW-DF2": [4.5, 6.9, 8.5], "optB88-vdW": [1.9, 4.8, 6.7], "spread": [6.3, 5.1, 4.3]}}}, "fastest_reaction_by_r²SCAN+rVV10_at_250_C": {"equation": "HfCl₄ → HfCl₃* + Cl*", "doubts": ["Some of these results are doubtful; see the notes after them."], "sort": "scission of its Hf–Cl bond", "lengths_at_its_top_Å": {"Hf–Cl, parting": 3.2}, "reaction_energy_eV": {"r²SCAN+rVV10": -1.99, "rev-vdW-DF2": -1.38, "optB88-vdW": -1.54, "spread": "0.61 eV (31%)"}, "vibrations": "from the clean face and estimated", "log10_prefactor_per_second_at_250_C": 13.1, "notes_on_the_results": {"doubts": ["Its saddle wasn't followed down to the reactants and the products.", "The search moved inhibitors by up to 2.2 Å across the face, and the energies include that. No barrier to those moves was calculated, so the layer may block more than this shows."]}}, "notes_on_the_results": {"doubts": ["The search moved inhibitors by up to 2.3 Å across the face, and the energies include that. No barrier to those moves was calculated, so the layer may block more than this shows."]}}, "HfO₂": {"note": "These take the layer as given, though r²SCAN+rVV10 doesn't show it to stay at 350 °C.", "whole_molecule": {"held_by": "no bond or hydrogen bond, going by distances", "shortest_distances_Å": {"its Hf to an inhibitor's H": 3.18}, "height_of_its_Hf_above_the_undisturbed_layer's_highest_heavy_atom_Å": -1.1, "bader_charge_of_the_bound_molecule_e": 0.01, "binding_energy_eV": {"r²SCAN+rVV10": -0.59, "rev-vdW-DF2": -0.53, "optB88-vdW": -0.8, "HSE06-D3(BJ)": -0.76, "ωB97M-V": -0.66, "spread": "0.27 eV (46%)"}, "vibrations": "estimated", "desorption": {"log10_prefactor_per_second_at_250_C": 16.5, "log10_rate_constant_per_second": {"r²SCAN+rVV10": [10.8, 11.9, 12.6], "rev-vdW-DF2": [11.5, 12.5, "at once"], "optB88-vdW": [8.3, 9.9, 10.9], "HSE06-D3(BJ)": [8.8, 10.3, 11.3], "ωB97M-V": [9.9, 11.2, 12.0], "spread": [3.2, 2.6, null]}}}, "other_reactions": [{"equation": "O–[C₆H₁₂BO₂]* + HfCl₄ → O–HfCl₃* + [C₆H₁₂BO₂]Cl, where the inhibitor's group is in square brackets", "doubts": ["Some of these results are doubtful; see the notes after them."], "r²SCAN+rVV10": {"reaction_energy_with_the_by_product_in_the_gas_eV": 0.81}, "notes_on_the_results": {"doubts": ["Other bonds changed too, or an inhibitor was pushed up, and the energies include that."]}}], "notes_on_the_results": {"doubts": ["The whole precursor binds more strongly once it has entered between the inhibitors, which is listed as a reaction."]}}}, "comparison": {"about": "These are calculated steps on ideal slabs, and no forecast of whether or where a film grows, even where the methods agree. A rule that we built on such steps called 22 of 50 published cases of selective deposition rightly (44%), where always saying “no selectivity” gets 25. What follows comes from the same states as the rates above. The precursor's uptake is how often an empty site gains it for at least a second. Where the bound molecule stays that long, every collision is assumed to count, less any that a calculated saddle before that state turns back. Otherwise it's the collisions times the chance of its likeliest reaction that leaves its central atom there. It has a range where a product can fall back or carry that atom off, or where the whole molecule, if it ignored its neighbours, would fill most sites but leaves within a second, as the further step that uses that state up takes a second or no time. Where r²SCAN+rVV10 has a by-product leave within that second, its calculated exit is the further step, and gives no range. By our own criterion the inhibitor stays where a lone molecule takes the layer's form within 100 s at 100 Pa, and then can't return to the gas within a second. A form that loses an H to a metal, or an acidic one to a bare metallic nitride's N or a metal's adsorbed O (whose hop to the metal is assumed), stays instead unless it's over 0.2 eV uphill in free energy, with that H adsorbed or gone as H₂ at 0.1 Pa, and always where we lack the H's energy. The layer is then taken to be complete, unless heat removes one of its molecules, or takes one over the top of a scission on a metal (other than a β hydrogen's), within a second, which may only thin it, and the precursor then has no rate. Nor has it where a form that wouldn't last crosses such a top, or loses one of two fragments other than H, sooner than it returns to the gas. Otherwise, where no form stays the surface is taken to be clean, though a few molecules may still break there, and where only another form does, whose layer wasn't calculated, the precursor has no rate. A layer is full by our own cut-off on what a further molecule gains, and a missing molecule's site is as it was before the inhibitor came. Further bonds, cross-links and reactions of a molecule's leftover ligands are left out, and only a few sorts of loss were searched. A form that has given off a by-product is assumed not to return, though on a hydroxylated oxide it might, by taking a neighbouring OH's proton.", "the_inhibitor's_fate": {"Cu(111)": {"note": "These leave out its decomposition, which has no calculated rate.", "r²SCAN+rVV10": ["stays unless it decomposes", "stays unless it decomposes", "stays only if its by-product can't return"], "rev-vdW-DF2": ["doesn't stay", "doesn't stay", "doesn't stay"], "optB88-vdW": ["stays unless it decomposes", "doesn't stay", "doesn't stay"]}, "HfO₂": {"r²SCAN+rVV10": ["stays", "stays", "thins or decomposes"], "rev-vdW-DF2": ["stays", "thins or decomposes", "thins or decomposes"], "optB88-vdW": ["stays", "stays", "stays"], "HSE06-D3(BJ)": ["stays", "stays", "thins or decomposes"], "ωB97M-V": ["stays", "stays", "stays"]}}, "log10_of_the_precursor's_uptake_on_Cu(111)_over_that_on_HfO₂": {"without the inhibitor": {"r²SCAN+rVV10": ["-3.0 to 0.0", "-5.5 to 0.0", "-7.2 to 0.0"], "rev-vdW-DF2": ["-8.8 to 0.0", "-10.2 to 0.0", "-11.1 to -0.1"], "optB88-vdW": ["-8.1 to 0.0", "-9.6 to 0.0", "-10.6 to 0.0"], "spread": [5.8, 4.7, 3.9]}}, "at_250_C": {"the inhibitor": "By r²SCAN+rVV10, on Cu(111) the inhibitor stays unless it decomposes, and on HfO₂ it stays. On Cu(111) the layer's form lasts only if the H that it loses is carried off. On Cu(111) no rate is given for the layer's loss by heat or H₂O. On HfO₂ heat removes a better-held molecule of the layer in about 10^2 s (C₆H₁₂BO₃* + H* → C₆H₁₃BO₃, +2.2 eV), which may only thin it, as it's crowded. What that leaves can differ from the calculated gap. On HfO₂ no rate is given for the layer's loss by H₂O. By rev-vdW-DF2 and optB88-vdW, on Cu(111) it doesn't stay. By rev-vdW-DF2, on HfO₂ it thins or decomposes. The film's own surface is like HfO₂, so in this model further doses of the inhibitor would fare on the film as they do there.", "without the inhibitor": "By r²SCAN+rVV10, on Cu(111) the precursor is taken up by reacting (HfCl₄ → HfCl₃* + Cl*), at about 10^-1 s⁻¹, or at about 10^4 s⁻¹ if that product, which can fall back, is used up at once. On HfO₂ the precursor binds by 2.8 eV and stays, and is assumed to be taken up at every collision, which is an upper limit, as any barrier on its way in is left out. Its calculated uptake is left undecided between the two by all 3 methods."}}, "run_times": {"about": "Measured hours of all the calculations that this pair draws on, most of which other records share. A card is a GPU.", "programs": ["dft", "dft", "PET-MAD-S 1.6.0", "dft-python", "simple-dftd3 1.7"], "r²SCAN+rVV10": {"core_hours": 1094.62}, "rev-vdW-DF2": {"core_hours": 157.46}, "optB88-vdW": {"core_hours": 142.12}, "HSE06-D3(BJ)": {"core_hours": 106.84, "card_hours": 0.19}, "ωB97M-V": {"core_hours": 328.6, "card_hours": 0.43}, "searches, and other runs": {"core_hours": 692.61, "card_hours": 0.27}}}